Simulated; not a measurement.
{"formula": "WMoS4", "space_group": "Cmm2", "property": "point defect", "of": {"defect": "S on W's site"}, "method": {"name": "HSE06 supercell at one k-point, with the atoms held where r²SCAN+rVV10 left them after a search in PBEsol, and corrected for its size", "program": "VASP 6.6.1, with our DFT code for the band gap and the permittivities, and pydefect 0.10.1 for the correction", "known_error": "This sort of defect wasn't checked systematically, but donors' levels deeper than 0.1 eV were 0.3 eV from measured ones on average, and anion vacancies' 0.5 eV."}, "notes": ["Charges from +2 to −4 were calculated, in a supercell of 48 atoms whose images lie 9.6 Å apart. There, at one mean-value k-point, away from Γ, VASP relaxed 28 defect structures with PBEsol, and then, with r²SCAN+rVV10, the best at each charge that the defect held. A relaxation stops, often at its first step in the second functional, once it is predicted to gain under 4 meV more in the first or 8 meV in the second, and that gain is counted. One that runs out of steps may have up to 50 meV left. The size correction (after Kumagai and Oba) uses a static permittivity of 5.3 to 14.0 by axis.", "Only the nearest neighbours are listed, so longer bonds may be left out."], "caution": "Some of these results are doubtful; see the notes after them.", "values": {"host_band_gap_eV": 1.53, "stable_charges": [0, -1, -2], "transition_levels": [{"charges": "0/-1", "above_valence_band_eV": 0.75, "below_conduction_band_eV": 0.78}, {"charges": "-1/-2", "above_valence_band_eV": 1.4, "below_conduction_band_eV": 0.13}]}, "structure": {"cell": {"a": 3.179, "b": 12.644, "c": 5.488}, "sites": [["W", "2a", 0, 0, 0], ["Mo", "2b", 0, 0.5, 0.4978], ["S", "4e", 0, 0.1233, 0.3318], ["S", "4e", 0, 0.3769, 0.833]], "relaxed_in": "r²SCAN+rVV10", "starting_structure": "a calculated one from the Open Quantum Materials Database"}, "ground_state": {"method": "r²SCAN+rVV10", "program": "our DFT code", "energy_above_hull_meV_per_atom": 3, "magnetic_order": "none"}, "notes_on_the_results": {"notes": ["VASP then ran HSE06 on five of the defect's structures and on the perfect cell, with the atoms held. Those are the states that were stable in r²SCAN or might become so, and the hybrid hasn't tested any other charge. The valence-band top is the perfect cell's highest level, moved by r²SCAN's step from its k-point to the true top, and the gap of 1.5 eV is HSE06's by our DFT code. These values leave out spin–orbit coupling, which narrows the ground state's gap by 0.05 eV.", "As the Fermi level rises through the gap, the defect's charge goes from 0 to −1, then −2. (0/−1) lies 0.75 eV above the valence-band top and 0.78 eV below the conduction-band bottom. (−1/−2) lies 1.40 eV above the valence-band top and 0.13 eV below the conduction-band bottom. No positive state was found to be stable in the gap (though the crossing (+1/0) lies only 0.06 eV inside the valence band).", "Counting from the valence-band top, the study from r²SCAN+rVV10's energies, in the same gap, has (0/−1) at 0.75 eV; (−1/−2) at 1.33 eV.", "At a charge of 0, it has 4 S at 2.28 to 2.32 Å, 1 Mo at 2.61 Å and 1 W at 2.62 Å, where W had 6 S at 2.40 Å (of which 2 S are now 3.07 Å away), and lies 0.8 Å off the site. At a charge of −1, with one unpaired electron and 60% of the atoms' spin on two Mo, it has 4 S at 2.29 to 2.32 Å, 1 Mo at 2.60 Å and 1 W at 2.62 Å, where W had 6 S at 2.40 Å (of which 2 S are now 3.08 Å away), and lies 0.7 Å off the site. At a charge of −2, it has 4 S at 2.30 to 2.33 Å, 1 W at 2.61 Å and 1 Mo at 2.62 Å, where W had 6 S at 2.40 Å (of which 2 S are now 3.06 to 3.09 Å away), and lies 0.7 Å off the site.", "That near the conduction-band bottom, and at so high a charge, (−1/−2) may not lie in the gap at all, given the error of the correction for the cell's size. Not every starting structure settled in the search for a distortion that traps a hole at a charge of −2, so a lower state at a charge of −1 may have been missed.", "The remaining notes are on the crystal's structure and ground state.", "At its size, the gap in r²SCAN+rVV10 is typically 20 to 40% too narrow, by our tests, and can be under half the real one."]}, "run_times": {"this_property": ["Our DFT code, r²SCAN single point, 2 runs (6 atoms): 5 s (120 k-points) and 9 s (360 k-points) on 4 vCPUs (AMD EPYC).", "Our DFT code, r²SCAN single point with band energies, 4 runs (6 atoms): from 6 s (120 k-points, bands at 35 k-points) to 8 s (162 k-points, bands at 4 k-points) on 4 vCPUs (AMD EPYC), summing to 30 s.", "Our DFT code, HSE06 single point with band energies (6 atoms, 162 k-points, bands at 3 k-points): 60 s on 16 vCPUs (AMD EPYC).", "Our DFT code, r²SCAN DFPT Γ-point phonons, permittivity and Born charges with their ground state (6 atoms, 160 k-points, further k-points of its own for the field's response): 25 s on 16 vCPUs (AMD EPYC).", "pydefect, finite-size charge corrections, 33 runs: 2 to 4 s each on 4 vCPUs, summing to 87 s.", "Its runs, timed or not, include those on the perfect crystal, and the semilocal search for the defect's structures."]}}